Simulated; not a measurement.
{"formula": "Nb4VIr5", "space_group": "P4/mmm", "property": "orbital make-up of the electronic states", "method": {"name": "r²SCAN, with Löwdin's projections of the states", "program": "our DFT code", "known_error": "In our tests on 61 crystals, our DFT code and VASP agreed within 0.05 eV on a centre and 1 point on a share nine times in ten, but another choice of orbitals often changes a share by 10 to 60% of itself, and typically moves a centre by 0.1 eV, or by 0.3 for an early metal's d and 0.7 for a metal's p."}, "notes": ["Our DFT code projects the states on free atoms' orbitals, made orthogonal by Löwdin's method, and our own script averages over energy, so counts and shares are approximate.", "A shell's centre is the mean energy of the middle 80% of its filled states, over all its element's atoms, and its marks are the means around their 10% and 90% points. Its count includes its share of the bonds, so a formally empty shell has one too.", "Energies are from the Fermi level, and states are counted down to −12 eV, or −17 for Nb 4d and V 3d. A shell may have gaps between its marks, so its centre is a mean and needn't be a level. Weight in a distant band can pull a mark far out, and the centre too.", "Densities of states are of both spins, and are converged to about 5%, except beside narrow peaks and in dips. Those at the Fermi level are averaged over about 0.1 eV, so beside a steep edge they take in its tail.", "The rest of the states lies in shells that aren't named, such as most elements' outer s, or in no orbital, as between the atoms. Most metals' empty p shells aren't projected on, so their neighbours' counts and shares take in part of that weight.", "These states are calculated without spin–orbit coupling, which would split Ir 5d.", "The remaining notes are on the crystal's structure and ground state.", "r²SCAN can give a metal moments that are too large, or that the real one lacks, and can choose the wrong order."], "caution": "The crystal's structure or ground state is in some doubt; see the notes after the results.", "values": {"filled_shells": {"Nb 4d": {"electrons_per_atom": 4.2, "centre_eV": -2.69, "lower_mark_eV": -5.5, "upper_mark_eV": -0.4}, "V 3d": {"electrons_per_atom": 3.8, "centre_eV": -2.6, "lower_mark_eV": -5.4, "upper_mark_eV": -0.4}, "Ir 5d": {"electrons_per_atom": 7.9, "centre_eV": -3.33, "lower_mark_eV": -5.3, "upper_mark_eV": -1.1}}, "states_at_the_fermi_level_per_eV_per_atom": 0.72, "mean_states_per_eV_per_atom_in_ranges_from_the_fermi_level": {"−1.5 to 0 eV": 0.95, "−0.3 to 0 eV": 0.76, "0 to 0.3 eV": 0.69, "0 to 1.5 eV": 0.71}, "shares_at_the_fermi_level_percent": {"Nb 4d": 50, "Ir 5d": 26, "V 3d": 12, "the rest": 12}, "states_at_the_fermi_level_per_eV_per_atom_of_its_element": {"Nb 4d": 0.9, "V 3d": 0.86, "Ir 5d": 0.37}}, "structure": {"cell": {"a": 2.846, "c": 19.028}, "sites": [["Nb", "2g", 0, 0, 0.1938], ["Nb", "2g", 0, 0, 0.3977], ["V", "1a", 0, 0, 0], ["Ir", "1d", 0.5, 0.5, 0.5], ["Ir", "2h", 0.5, 0.5, 0.0873], ["Ir", "2h", 0.5, 0.5, 0.2958]], "relaxed_in": "r²SCAN", "starting_structure": "a calculated one from the Alexandria database"}, "ground_state": {"method": "r²SCAN", "program": "our DFT code", "energy_above_hull_meV_per_atom": 8, "magnetic_order": "antiferromagnetic", "kind_of_order_is_decided_in_this_method": false}, "notes_on_the_results": {"notes": ["Within 1.5 eV of the Fermi level the density of states, per eV and atom and averaged over about 0.1 eV, is highest (1.14) at the upper end of that range. Within 1.5 eV of the Fermi level it is lowest (0.48) at +1.00 eV.", "The remaining notes are on the crystal's structure and ground state.", "The magnetic order is undecided, since the lowest states are too close to rank with confidence.", "In its magnetic order, a distortion shifts atoms by up to 0.05 Å, which is averaged out in the structure that is given."]}, "run_times": {"this_property": ["Our DFT code, r²SCAN single point with density of states (40 atoms, 108 k-points, 552-point k-mesh for the density of states, spin-polarised): 11 min on 16 vCPUs (AMD EPYC)."]}}